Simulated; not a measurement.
{"formula": "ZnPtF6", "space_group": "R-3", "property": "point defect", "of": {"defect": "Cu on Zn's site"}, "method": {"name": "r²SCAN supercell at one k-point, searched from several starting structures in PBEsol, corrected for its size, and set against HSE06's band edges", "program": "VASP 6.6.1, with our DFT code for the band edges and the permittivity, and pydefect 0.10.1 for the correction", "known_error": "Twenty-four acceptors' levels were 0.26 eV from measured ones on average, and mostly too deep; formation energies were 0.5 eV off for Schottky and Frenkel pairs, nearly all in halides, and a like calculation of neutral oxygen vacancies was 0.8 eV off."}, "notes": ["Charges from +1 to −3 were calculated, in a supercell of 64 atoms whose images lie 9.9 Å apart. There, at one k-point, VASP relaxed twelve defect structures with PBEsol, and then, with r²SCAN, the best at each charge that the defect held. A relaxation stops, often at its first step in the second functional, once it is predicted to gain under 4 meV more in the first or 8 meV in the second, and that gain is counted. One that runs out of steps may have up to 50 meV left. The size correction (after Kumagai and Oba) uses a static permittivity of 5.3 to 6.1 by axis.", "The band edges are HSE06's, by our DFT code, 4.4 eV apart. Aligned by the mean electrostatic potential, HSE06's valence-band top lies 1.16 eV below r²SCAN's, and its conduction-band bottom 0.57 eV above r²SCAN's, whose gap is 2.62 eV with the supercell's settings. These values leave out spin–orbit coupling, which narrows the ground state's gap by 0.11 eV. Unless it is said below, a deep level stays put while those edges move, so its depth changes by that edge's shift.", "Each charge's spin was chosen in PBEsol, at a k-point that splits degenerate levels, so a higher one may be the true one. Only the nearest neighbours are listed, so longer bonds may be left out.", "The remaining notes are on the crystal's structure and ground state.", "In our tests on compounds of Rh, Ir, Pd, Pt or Au with oxygen or a halogen, the gap in r²SCAN was typically 30 to 50% narrower than HSE06's, which may itself be too wide.", "With spin–orbit coupling a gap in r²SCAN is usually too narrow, so it needn't be nearer the real one than the gap without."], "caution": "Some of these results are doubtful; see the notes after them.", "structure": {"cell": {"a": 4.971, "c": 13.79}, "sites": [["Zn", "3a", 0, 0, 0], ["Pt", "3b", 0, 0, 0.5], ["F", "18f", 0.0084, 0.3556, 0.2488]], "relaxed_in": "r²SCAN", "starting_structure": "a measured one from the Crystallography Open Database"}, "values": {"stable_charges": null, "transition_levels": null, "formation_energy_with_fermi_level_at_valence_band_top_eV": null, "formation_energy_with_fermi_level_in_mid_gap_eV": null}, "ground_state": {"method": "r²SCAN", "program": "our DFT code", "energy_above_hull_meV_per_atom": 0, "magnetic_order": "none"}, "notes_on_the_results": {"notes": ["The defect's levels aren't settled, since at a charge of +1 a run didn't finish or didn't settle.", "The study goes on without counting those runs of the defect, so none of the numbers below is settled. As the Fermi level rises through the gap, the defect's charge goes from +1 to 0, then −1. (+1/0) lies 1.17 eV above the valence-band top and 3.19 eV below the conduction-band bottom. (0/−1) lies 3.18 eV above the valence-band top and 1.18 eV below the conduction-band bottom. A missing state could only deepen the acceptor level.", "At a charge of −1, it has 6 F at 1.99 to 2.02 Å, where Zn had 6 F at 2.02 Å. At a charge of 0, with one unpaired electron and 78% of the atoms' spin on one Cu, it has 6 F at 1.91 to 2.05 Å, where Zn had 6 F at 2.02 Å. At a charge of +1, with two unpaired electrons and 47% of the atoms' spin on one Cu, it has 6 F at 1.98 Å, where Zn had 6 F at 2.02 Å.", "Formation energy, not settled: 0.03 eV with the Fermi level in mid-gap (−1.14 eV at the valence-band top and −1.14 eV at the conduction-band bottom), under the conditions of growth that favour the defect most, with chemical potentials, counted from the elements at 0 K, of −1.62 eV for Cu and −4.03 eV for Zn, in equilibrium with solid CuPtF₆ from the Materials Project. Where the energy is below zero, the defect would form until it had moved the Fermi level.", "At a charge of −1 the defect can capture a hole from the valence-band top, which frees 3.18 eV. Its luminescence isn't settled, since its levels aren't, so these numbers are only for information. The atoms then move, by 1.9 amu^½ Å in mass-weighted distance, and give 0.37 eV to phonons, so the emission peaks at 2.82 eV. Of that relaxation, 0.22 eV is the correction for the cell's size, mostly for the ions' polarisation beyond it. The motion and its forces are only those within the cell. By the forces that set off that motion, the phonons' mean energy is 53 meV, and so the Huang–Rhys factor is 6.9. That makes the band 0.33 eV wide at half its height in the cold, and 0.37 eV at 300 K. The two states' parabolas cross 5.4 eV up, which is the classical barrier to capture without light. Any error in HSE06's gap passes into these energies.", "At a charge of +1 at least one starting structure didn't settle, or rearranged the whole cell, and is left out. Where Cu has a partly filled d or f shell, its levels are less sure, since r²SCAN misplaces such a shell."]}, "run_times": {"this_property": ["Our DFT code, r²SCAN single point (8 atoms, 98 k-points): 3 s on 4 vCPUs (Intel Xeon).", "Our DFT code, HSE06 single point with band energies (8 atoms, 98 k-points, bands at 1 k-point): 16 s on 16 vCPUs (Intel Xeon).", "Our DFT code, r²SCAN single point with band energies (8 atoms, 6×6×6 k-mesh, bands at 4 k-points): 5 s on 4 vCPUs (Intel Xeon).", "Our DFT code, r²SCAN DFPT Γ-point phonons, permittivity and Born charges with their ground state (8 atoms, 196 k-points): 1.9 min on 16 vCPUs (Intel Xeon).", "pydefect, finite-size charge corrections, 12 runs: 2 to 3 s each on 4 vCPUs (AMD EPYC), summing to 25 s.", "Its runs, timed or not, include those on the perfect crystal, and any on an element, but not those behind its hull of competing phases."]}}